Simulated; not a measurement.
{"fragment": "cyclo[C(CH3)CH2CH2CH2CH2]", "formula": "C6H11", "face": "Ir(211)", "about": "Part of a network of reactions for the thermal atomic layer deposition of Ir on itself. The slab was cut from the crystal at rev-vdW-DF2's lattice (a = 3.859 Å), and is 8.5 Å thick, with its lowest 50% of atoms held. It has (111) terraces three atoms wide, between (100) steps. In rev-vdW-DF2's tests of this slab with Cl, CO and an adatom, a finer k-mesh than the energies' moved an energy of adsorption by up to 0.008 eV (0.4%), a wider cell (where the site was the same) by 0.009 eV (0.5%), and more held layers by 0.02 eV (1.2%), where the percentages are of those energies' mean size.", "method": "Plane-wave PAW DFT. rev-vdW-DF2 made the structures and vibrations, from starts that learned potentials proposed, and r²SCAN+rVV10, optB88-vdW and RPBE are single points on those structures. optB88-vdW is close kin to rev-vdW-DF2, so their agreement shows little, and RPBE has no dispersion, so it binds large fragments too weakly. A star marks what is adsorbed. Each fragment is alone in its cell on a clean face, where a film that grows is crowded and rough. Energies are electronic, with no zero-point energy unless they say so. The slab is Ir72, with its lowest 36 atoms held, in a cell of 1.09 nm² by 25 Å, with a dipole correction. Its k-mesh is 2×2 shifted for structures and 3×3 shifted for energies, which are extrapolated from a Gaussian smearing of 0.2 eV. Each energy had a search for lower electronic states. rev-vdW-DF2's also tested for a magnet, and the other methods have spin only where it found one. Free molecules and solids were relaxed in rev-vdW-DF2 too, in cells and meshes of their own, and each method has one cutoff for them and the slab. Atoms count as bonded within 1.22 times the sum of their covalent radii plus 0.1 Å, and hollows of different stacking aren't told apart. Wavenumbers are with the slab held still, so by the reduced mass the stretch of a bond to one of its atoms is too low, by up to about half where that atom is much the lighter.", "search": "The learned potential PET-MAD relaxed 112 starts, which were made by docking it at random sites. It then tried 96 changes to the lowest. Another learned potential relaxed 144 more starts. DFT relaxed 5 of the proposed structures.", "known_errors": ["Against 9 binding energies of H, O and small molecules on Ru, Rh and Ir, derived from measurements, the mean absolute error was 0.33 eV (29% of the mean size) in rev-vdW-DF2, 0.49 (43%) in r²SCAN+rVV10, 0.33 (29%) in optB88-vdW and 0.29 (25%) in RPBE. In rev-vdW-DF2, all of them were too strong. RPBE's error is mostly that of NH₃ and two alkanes, which it binds too weakly or not at all. In rev-vdW-DF2, 7 differences between them of over 0.2 eV (0.61 on average) were 25% off, and 100% had the right sign. So rev-vdW-DF2 missed our pass mark (0.2 eV and 25%, with differences under 50% off and 85% right in sign). Trends between faces are barely tested. No measured case had a halogen, a precursor or a large ligand, or was on Mo or a compound.", "A random 75 early fragments were searched again, about three times as hard and from another seed. In rev-vdW-DF2 that found a state over 0.1 eV lower (3% of a mean formation energy) in 6 of them, by at most 0.8 eV. The larger ones among them had had about 50 to 65 starts on PET-MAD, where later ones have 112."], "first_starts_that_became_something_else_on_PET-MAD": {"cyclo[C(CH3)CH2CH2CH2CH]* + H*": 11, "cyclo[C(CH3)CCH2CH2CH2]* + 2 H*": 1}, "formation_energy_eV": {"reaction": "6 CH4(g) → cyclo[C(CH3)CH2CH2CH2CH2]* + 6.5 H2(g)", "rev-vdW-DF2": 3.22, "r²SCAN+rVV10": 3.49, "optB88-vdW": 3.24, "RPBE": 5.39, "range": "2.17 eV, 57% of their mean size (0.27 eV without RPBE)", "signs": "agree"}, "in_rev-vdW-DF2": {"bonded": "H to 1 Ir (×2); C to 1 Ir", "bonds_to_the_slab_Å": {"H4–Ir(s)": [1.95], "C5–Ir(s)": [2.12], "H10–Ir(s)": [1.97]}, "own_bonds_Å": {"C1–H4": 1.16, "C1–C5": 1.52, "C5–C6": 1.54, "C6–C9": 1.53, "C9–H10": 1.15, "C9–C12": 1.54, "C5–C15": 1.54, "C12–C15": 1.54}, "bader_charge_e": 0.0, "bader_charges_e": {"C1": -0.02, "C5": -0.1, "C6": 0.03, "C9": 0.03, "C12": 0.03, "C15": 0.02}, "work_function_eV": {"clean": 5.53, "with_it": 4.57}, "d_band_centre_of_the_bonded_atoms_when_clean_eV": -1.9, "largest_move_of_a_slab_atom_Å": 0.07, "wavenumbers_cm-1": "41 59 80 115 195 213 247 310 323 433 485 547 609 717 764 816 850 874 889 950 964 976 1012 1071 1086 1108 1156 1174 1193 1228 1250 1276 1281 1296 1365 1370 1409 1419 1438 1490 2320 2411 2854 2872 2877 2948 2962 2978 2989 2991 3018", "poses_and_their_eV_above_it_on_the_structures_mesh": [["H to 1 Ir (×2); C to 1 Ir", 0.0], ["C to 1 Ir (×2); H to 1 Ir", 0.02], ["C to 1 Ir", 0.08]], "structure_Å": "C1 0.00 0.00 2.48; H2 0.00 0.45 3.50; H3 -0.81 -0.74 2.44; H4 -0.28 0.95 1.88; C5 1.36 -0.56 2.12; C6 1.73 -1.80 2.96; H7 1.20 -2.71 2.68; H8 1.46 -1.57 4.02; C9 3.25 -1.90 2.86; H10 3.54 -2.55 1.96; H11 3.72 -2.45 3.69; C12 3.77 -0.46 2.67; H13 4.31 -0.12 3.57; H14 4.48 -0.39 1.83; C15 2.52 0.41 2.43; H16 2.25 0.95 3.36; H17 2.67 1.17 1.65; Ir(s) -0.80 0.68 0.02; Ir(s) 1.29 -1.09 0.06; Ir(s) 3.47 -2.81 0.01"}, "run_times": ["a search for a fragment's poses with the learned potential PET-MAD (89 atoms): 479 s on 16 vCPUs (AMD EPYC).", "relaxations with a learned potential, and not DFT (89 atoms): 21 s on one shared H100.", "rev-vdW-DF2 relaxation of a slab, 6 runs (72 to 89 atoms): 37 to 877 s each on 16 vCPUs (AMD EPYC, Intel Xeon).", "rev-vdW-DF2 single point on a slab, with a search for lower electronic states, 3 runs (72 to 89 atoms): 23 to 314 s each on 16 vCPUs (AMD EPYC).", "r²SCAN+rVV10 single point on a slab, with a search for lower electronic states, 2 runs (72 to 89 atoms): 120 to 209 s each on 16 vCPUs (AMD EPYC).", "optB88-vdW single point on a slab, with a search for lower electronic states, 2 runs (72 to 89 atoms): 48 to 64 s each on 16 vCPUs (AMD EPYC).", "RPBE single point on a slab, with a search for lower electronic states, 2 runs (72 to 89 atoms): 37 to 173 s each on 16 vCPUs (AMD EPYC, Intel Xeon).", "rev-vdW-DF2 force constants of an adsorbate by finite differences in the DFT code, 3 runs (89 atoms): 538 to 2,326 s each on 16 vCPUs (AMD EPYC, Intel Xeon)."]}